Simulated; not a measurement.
{"formula": "CuICl2", "space_group": "P-1", "property": "altermagnetism and spin splitting", "method": {"name": "r²SCAN+rVV10", "program": "dft", "known_error": "Its classing of a given order agreed with a second analysis for all 137 antiferromagnets in our tests, so it is as sure as the calculated order and structure."}, "notes": ["These values belong to the calculated collinear order, which may well not be the real one, and another order would have others.", "The values leave out spin–orbit coupling.", "The remaining notes are on the crystal's structure and ground state.", "The ground state's two gaps alone don't show whether spin–orbit coupling has inverted the bands.", "Without a U, r²SCAN+rVV10 can turn an insulating oxide or halide with moments into a metal.", "r²SCAN+rVV10 can give a metal moments that are too large, or that the real one lacks, and can choose the wrong order."], "caution": "The crystal's structure or ground state is in some doubt; see the notes after the results.", "structure": {"cell": {"a": 3.989, "b": 5.717, "c": 10.394, "alpha": 79.68, "beta": 69.39, "gamma": 82.05}, "sites": [["Cu", "2i", 0.2453, 0.2494, 0.0014], ["I", "2i", 0.1033, 0.2512, 0.5013], ["Cl", "2i", 0.0321, 0.5308, 0.1433], ["Cl", "2i", 0.4538, 0.966, 0.86]], "relaxed_in": "r²SCAN+rVV10", "starting_structure": "a calculated one from the Alexandria database"}, "values": {"is_altermagnet": false, "largest_spin_moment_within_a_sphere_μB": 0.56}, "ground_state": {"method": "r²SCAN+rVV10", "program": "dft", "energy_above_hull_meV_per_atom": 34, "magnetic_order": "antiferromagnetic"}, "notes_on_the_results": {"notes": ["In the calculated order, spins are parallel out to 3.24 Å, and opposed in all of the Cu–Cu pairs at 3.26 Å and in all at 3.68 Å. The real crystal's pattern can be another.", "It isn't an altermagnet, since a translation takes one spin's atoms to the other's, which makes the two spins' bands the same at every k-point. None of the orders that were searched is one.", "The remaining notes are on the crystal's structure and ground state.", "A non-collinear magnetic order, of which none was calculated, is likely to be lower."]}}